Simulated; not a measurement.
{"conductor": "Ru (hcp)", "boundary": "(11-21)[1-100] symmetric tilt boundary", "disorientation_deg": 35, "guest": "F", "series": ["The resistance that guests add to the (11-21)[1-100] symmetric tilt boundary of Ru (hcp)", "The resistance that F adds to conductors' grain boundaries"], "method": "Landauer transmission at zero bias between two semi-infinite perfect crystals, from plane-wave PAW DFT in our DFT code, in r²SCAN, PBEsol and LAK (the meta-GGA of Lebeda, Aschebrock and Kümmel), all on one structure. The junction's potential comes from a slab of 77 atoms, with about 15 Å or more of each crystal, k-points that span 38 Å or more, a Gaussian smearing of 0.1 eV and no search for lower electronic states. The program then solved that slab again with Fermi–Dirac occupations at 300 K, on k-points that it chose for an error of 1% in the resistance (512 inequivalent ones in r²SCAN, where the table of runs counts the first run's). Each crystal's potential comes from a bulk run of its own. The plane waves fade out smoothly around 570 eV in r²SCAN, 510 eV in PBEsol and 570 eV in LAK. The conductance per area, G, is averaged over the electrons' energies at 300 K, with the atoms at rest, and is summed over 660 inequivalent k-points in r²SCAN, which the program refined. With G₁ and G₂ the perfect crystals' ballistic conductances, the specific resistance is 1/G − (1/G₁ + 1/G₂)/2, a formula that takes the arriving electrons' directions to be randomised. 1 fΩ m² is 10⁻¹⁵ Ω m². Those sizes and methods are of the cell with 4.77 guests per nm². The clean boundary has the same cutoffs, in its own repeat.", "structure_found_by": "The clean boundary is flat, ordered and at 0 K. 2,897 trials on interatomic potentials, ranked by the learned potential PET-MAD, proposed its forms. r²SCAN relaxed the best in a periodic bicrystal, whose boundaries are about 13 Å apart, and this is the lowest that ended soundly, or the simplest that ties with it. It was then set between two perfect crystals at r²SCAN's lattice, which were held at the offset of that bicrystal's grains, and r²SCAN relaxed the 20 Å between them again, in a slab with about 7 Å or more of each. At 1.19 guests per nm², a learned potential proposed the guest's sites, r²SCAN relaxed 7 of them, and the lowest sound one was taken. Each denser cell starts from that site in a smaller repeat, with no new search, so it needn't be the lowest form at its coverage, and whether it would form wasn't calculated. Every cell was relaxed as a bicrystal with guests at one of its two boundaries, whose grains could part and slide, and then between perfect crystals as the clean one was. The guests are an ordered array, and not a random one. The dilute guest had no moment over 0.1 μB, so no cell has spin.", "tests": "On 15 ordered grain boundaries in 11 conductors, 25 Å of each crystal in the slab changed the resistance by at most 0.5%. Relaxing a region about 10 Å thicker around each of those boundaries changed its resistance by at most 2%. As a second code, SIESTA with TBtrans repeated 200 of our smaller ordered boundaries in PBEsol, on the same structures and by the same formula. Of those, 95 had a guest, and 183 were drawn at random. It gave no result on 2 more. Our DFT code's whole resistance differed from SIESTA's by a median 1.3%, and by at most 20%. In seven null tests, in which the guest was the host's own atom in a shaken supercell, the resistance came within 1.5% of the clean boundary's, and our margin for a real change is twice that. Without the refined run, what the guests add in the main method moved by a median 0.2% of the clean boundary's resistance, and by at most 3%, in 51 cells of 19 cases. A null test at copper's coherent twin was then 3.6% off, so without that run the margin is 7% at a boundary that reflects under a tenth.", "lab_check": "We found no usable measurement of what a known amount of an impurity adds to a boundary's resistance. On elemental metals' clean boundaries this method missed its lab check, as in earlier studies, since real polycrystals resisted up to several times as much.", "the_dilute_site": {"about": "In r²SCAN, PBEsol and RPBE, on r²SCAN's structures, scaled to each method's lattice, at a fixed length and at 0 K. A negative energy favours the boundary over the guest's lowest site in the bulk. In 20 tests, twice the area moved such an energy by about 0.04 eV on average (3 to 6% of the mean size), and by 0.2 eV at most. The lab check above isn't of these energies.", "sort": "in place of Ru", "distance_from_the_boundary's_plane_A": 0.61, "segregation_energy_eV": {"r²SCAN": -1.14, "PBEsol": -1.16, "RPBE": -1.06}}, "by_coverage": [{"guests_per_nm2": 1.19, "guests'_spacing_along_their_rows_and_between_those_A": [9.4, 9.0], "doubts": ["Some of these results are doubtful; see the notes after them."], "results": {"r²SCAN": {"specific_resistance_fOhm_m2": 0.52, "conductance_per_fOhm_m2": 0.8641, "perfect_crystal's_ballistic_conductance_per_fOhm_m2": 1.57, "percent_of_channels_reflected": 44.9, "program's_estimate_of_the_k_sum's_error_in_the_conductance_percent": 0.8}, "PBEsol": {"specific_resistance_fOhm_m2": 0.522, "conductance_per_fOhm_m2": 0.8597, "perfect_crystal's_ballistic_conductance_per_fOhm_m2": 1.56, "percent_of_channels_reflected": 44.9, "program's_estimate_of_the_k_sum's_error_in_the_conductance_percent": 0.8}, "LAK": {"specific_resistance_fOhm_m2": 0.522, "conductance_per_fOhm_m2": 0.8625, "perfect_crystal's_ballistic_conductance_per_fOhm_m2": 1.57, "percent_of_channels_reflected": 45.0, "program's_estimate_of_the_k_sum's_error_in_the_conductance_percent": 0.8}}, "clean_boundary's_specific_resistance_fOhm_m2": {"r²SCAN": 0.396, "PBEsol": 0.398, "LAK": 0.398}, "added_resistance_fOhm_m2": {"r²SCAN": 0.124, "PBEsol": 0.124, "LAK": 0.124}, "added_as_percent_of_the_clean": {"r²SCAN": 31, "PBEsol": 31, "LAK": 31}, "agreement": "All 3 methods with a value have it raise the resistance, by 31%.", "in_r²SCAN": {"guest's_neighbours_within_1.25_times_its_shortest_bonds_A": {"Ru": [2.19, 2.19, 2.34, 2.66, 2.7]}, "widening_over_the_clean_boundary_A": -0.01, "grains'_slide_from_the_start_A": 0.11, "largest_change_in_a_distance_under_3.5_A_from_the_start_A": 0.17, "guest's_Bader_charge_e": -0.7}, "notes_on_the_results": {"doubts": ["In r²SCAN and LAK this cell or the clean one lacks the second, refined self-consistent run, so their difference is less sure."]}}, {"guests_per_nm2": 2.39, "guests'_spacing_along_their_rows_and_between_those_A": [5.0, 8.3], "doubts": ["Some of these results are doubtful; see the notes after them."], "results": {"r²SCAN": {"specific_resistance_fOhm_m2": 0.606, "conductance_per_fOhm_m2": 0.8035, "perfect_crystal's_ballistic_conductance_per_fOhm_m2": 1.57, "percent_of_channels_reflected": 48.7, "program's_estimate_of_the_k_sum's_error_in_the_conductance_percent": 0.8}, "PBEsol": {"specific_resistance_fOhm_m2": 0.615, "conductance_per_fOhm_m2": 0.7963, "perfect_crystal's_ballistic_conductance_per_fOhm_m2": 1.56, "percent_of_channels_reflected": 49.0, "program's_estimate_of_the_k_sum's_error_in_the_conductance_percent": 0.8}, "LAK": {"specific_resistance_fOhm_m2": 0.603, "conductance_per_fOhm_m2": 0.8063, "perfect_crystal's_ballistic_conductance_per_fOhm_m2": 1.57, "percent_of_channels_reflected": 48.7, "program's_estimate_of_the_k_sum's_error_in_the_conductance_percent": 0.8}}, "clean_boundary's_specific_resistance_fOhm_m2": {"r²SCAN": 0.396, "PBEsol": 0.398, "LAK": 0.398}, "added_resistance_fOhm_m2": {"r²SCAN": 0.211, "PBEsol": 0.217, "LAK": 0.205}, "added_as_percent_of_the_clean": {"r²SCAN": 53, "PBEsol": 55, "LAK": 52}, "agreement": "All 3 methods with a value have it raise the resistance, by 52% to 55%.", "in_r²SCAN": {"guest's_neighbours_within_1.25_times_its_shortest_bonds_A": {"Ru": [2.23, 2.24, 2.36, 2.54]}, "widening_over_the_clean_boundary_A": -0.05, "grains'_slide_from_the_start_A": 0.27, "largest_change_in_a_distance_under_3.5_A_from_the_start_A": 0.65, "guest's_Bader_charge_e": -0.71}, "notes_on_the_results": {"doubts": ["From its start at the searched site the grains slid by 0.3 Å, and neighbours' distances changed by up to 0.7 Å. So the boundary has changed its form, and the added resistance includes that."]}}, {"guests_per_nm2": 4.77, "guests'_spacing_along_their_rows_and_between_those_A": [4.7, 4.5], "doubts": ["Some of these results are doubtful; see the notes after them."], "results": {"r²SCAN": {"specific_resistance_fOhm_m2": 0.775, "conductance_per_fOhm_m2": 0.7088, "perfect_crystal's_ballistic_conductance_per_fOhm_m2": 1.57, "percent_of_channels_reflected": 54.9, "program's_estimate_of_the_k_sum's_error_in_the_conductance_percent": 0.8}, "PBEsol": {"specific_resistance_fOhm_m2": 0.765, "conductance_per_fOhm_m2": 0.7123, "perfect_crystal's_ballistic_conductance_per_fOhm_m2": 1.56, "percent_of_channels_reflected": 54.5, "program's_estimate_of_the_k_sum's_error_in_the_conductance_percent": 0.7}, "LAK": {"specific_resistance_fOhm_m2": 0.794, "conductance_per_fOhm_m2": 0.6994, "perfect_crystal's_ballistic_conductance_per_fOhm_m2": 1.57, "percent_of_channels_reflected": 55.5, "program's_estimate_of_the_k_sum's_error_in_the_conductance_percent": 0.7}}, "clean_boundary's_specific_resistance_fOhm_m2": {"r²SCAN": 0.396, "PBEsol": 0.398, "LAK": 0.398}, "added_resistance_fOhm_m2": {"r²SCAN": 0.379, "PBEsol": 0.367, "LAK": 0.396}, "added_as_percent_of_the_clean": {"r²SCAN": 96, "PBEsol": 92, "LAK": 99}, "agreement": "All 3 methods with a value have it raise the resistance, by 92% to 99%.", "in_r²SCAN": {"guest's_neighbours_within_1.25_times_its_shortest_bonds_A": {"Ru": [2.19, 2.25, 2.26, 2.4, 2.77]}, "widening_over_the_clean_boundary_A": -0.09, "grains'_slide_from_the_start_A": 0.78, "largest_change_in_a_distance_under_3.5_A_from_the_start_A": 1.04, "guest's_Bader_charge_e": -0.71}, "notes_on_the_results": {"doubts": ["From its start at the searched site the grains slid by 0.8 Å, and neighbours' distances changed by up to 1.0 Å. So the boundary has changed its form, and the added resistance includes that."]}}], "the_boundary": {"about": "In r²SCAN, for the clean boundary in the periodic bicrystal. A bond joins atoms within 3.24 Å. An atom is disturbed if its neighbours lie, as a root mean square, over a tenth of the shortest bond from their places in either grain.", "lattice_constants_A": [2.704, 2.704, 4.262], "energy_J_m2": 0.995, "excess_volume_A3_per_A2": 0.05, "repeat's_area_A2": 20.9, "the_boundary's_plane_is": "no mirror or glide plane", "disturbed_atoms_per_nm2": 23.9, "net_bonds_missing_per_nm2": 0.0, "shortest_distances_A": {"bicrystal": {"Ru–Ru": 2.52}, "bulk": {"Ru–Ru": 2.64}}}, "structure_at_4.77_guests_per_nm2": {"guest's_place_among_the_atoms_between_counted_from_0": 14, "repeat_in_the_plane_A": [[4.6836, 0.0, 0.0], [-2.3418, 4.4716, 0.0]], "lower_crystal": {"fills_the_heights_below_A": 2.935, "vectors_A": [[4.6836, 0.0, 0.0], [-2.3418, 4.4716, 0.0], [-2.3418, 0.4088, 1.2888]], "atoms_A": [["Ru", 0.982, 1.877, 5.835], ["Ru", 2.544, -0.154, 6.479]]}, "atoms_between_A": [["Ru", 0.98, 1.061, 3.261], ["Ru", 0.199, 3.502, 3.906], ["Ru", 3.323, 1.469, 4.548], ["Ru", 2.543, 3.907, 5.189], ["Ru", 0.98, 1.876, 5.831], ["Ru", 0.204, 4.319, 6.474], ["Ru", 3.322, 2.295, 7.132], ["Ru", 0.203, 0.257, 7.776], ["Ru", 0.981, 2.685, 8.41], ["Ru", 2.541, 0.648, 9.048], ["Ru", -1.337, 3.093, 9.696], ["Ru", 0.171, 1.081, 10.311], ["Ru", 0.991, 3.508, 10.937], ["Ru", 2.613, 1.465, 11.601], ["F", 0.864, 0.17, 12.178], ["Ru", -0.269, 2.725, 12.981], ["Ru", 3.755, 0.228, 13.556], ["Ru", 2.151, 2.262, 14.156], ["Ru", -0.944, 4.273, 14.868], ["Ru", -0.151, 1.845, 15.484], ["Ru", 1.38, 3.894, 16.125], ["Ru", 2.178, 1.456, 16.757], ["Ru", -0.943, 3.49, 17.392], ["Ru", -0.165, 1.046, 18.061], ["Ru", 1.398, 3.073, 18.701], ["Ru", 2.176, 0.632, 19.339], ["Ru", -0.948, 2.664, 19.989], ["Ru", 4.518, 0.224, 20.628], ["Ru", 1.399, 2.257, 21.27], ["Ru", -0.164, 4.287, 21.917], ["Ru", -0.943, 1.844, 22.561]], "upper_crystal": {"fills_the_heights_above_A": 22.885, "vectors_A": [[-4.6836, 0.0, 0.0], [2.3418, -4.4716, 0.0], [2.3418, -0.4088, 1.2888]], "atoms_A": [["Ru", 3.738, -1.403, 18.697], ["Ru", 2.176, 0.629, 19.341]]}}, "run_times": ["r²SCAN relaxation between two leads, in our DFT code, 4 runs (53 to 212 atoms): 9 to 34 s each on one H200.", "r²SCAN relaxation of a bicrystal and its third vector, in our DFT code, 4 runs (80 to 160 atoms): 11 to 33 s each on one H200.", "transmission in our DFT code, with no result as it passed its time limit, 2 runs: 7,204 s each on one H200.", "r²SCAN transmission in our DFT code, in which at least one calculation stopped for want of memory: 425 s on 32 vCPUs (AMD EPYC).", "r²SCAN transmission in our DFT code, 4 runs (77 to 308 atoms): 260 to 975 s each on one H200.", "PBEsol transmission in our DFT code, 4 runs (77 to 308 atoms): 215 to 6,696 s each on one H200.", "LAK transmission in our DFT code, in which at least one calculation stopped for want of memory: 361 s on 32 vCPUs (AMD EPYC).", "LAK transmission in our DFT code, 4 runs (77 to 308 atoms): 270 to 810 s each on one H200.", "r²SCAN relaxation of a bicrystal and its third vector, in our DFT code, 2 runs (40 atoms): 57 to 190 s each on 16 vCPUs (AMD EPYC)."]}